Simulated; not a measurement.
{"formula": "RbPtGe2", "space_group": "Cmcm", "property": "relaxed structure and formation energy", "method": {"name": "r²SCAN", "program": "our DFT code", "known_error": "On alloys and other crystals with few anions or none in our tests, it missed measured formation enthalpies by 0.05 eV per atom and volumes by 1.5% on average. Its competing phases and elements may have used any of our builds. Put on one zero, their energies agreed within 0.13 meV per atom in nine of ten, but about one magnetic run in fifty ended in another state."}, "notes": ["A learned potential took the relaxation's first steps, and DFT finished it. No distortion of lower symmetry was looked for, except any that an order of spins or orbitals brings, so the crystal may be unstable against one.", "The values with spin–orbit coupling rest on a further run, with no atom moved. All the others leave it out. In our tests on six compounds, our DFT code and VASP differed by 0.01 eV per atom on average in the coupling's effect on the formation energy.", "The hull is built from a list of measured and predicted phases of these elements, in the same method. Most of those were relaxed by a learned potential and then loosely by DFT, which in a few left the potential's cell as it was.", "In our tests the cohesive energies of 22 transition metals missed by 0.4 eV per atom on average, and a compound carries its elements' errors in proportion.", "The states at the Fermi level are averaged over about 0.1 eV.", "The formation energy is relative to bcc Rb, fcc Pt and diamond Ge.", "Our list of phases has no other structure of this formula, so none was compared."], "values": {"formation_energy_eV_per_atom": -0.375, "energy_above_hull_meV_per_atom": 16, "cohesive_energy_eV_per_atom": 3.92, "band_gap_eV": 0.0, "states_at_fermi_level_per_eV_per_atom": 0.37, "unenhanced_sommerfeld_coefficient_mJ_per_K2_per_mol_of_atoms": 0.88, "density_g_per_cm3": 7.1, "volume_Å3_per_atom": 24.89, "magnetic_order": "none", "formation_energy_with_spin_orbit_eV_per_atom": -0.361, "band_gap_with_spin_orbit_eV": 0.0, "states_at_fermi_level_with_spin_orbit_per_eV_per_atom": 0.39, "dimensions_of_bonding": 3, "is_polar": false, "nearest_neighbours_Å": {"Pt–Ge": 2.55, "Rb–Ge": 3.53}, "neighbours": {"Rb": "10 Ge (4 at 3.53, 4 at 3.87 and 2 at 3.99 Å), 3 Pt (1 at 3.57 and 2 at 3.73 Å) and 4 Rb (2 at 3.81 and 2 at 4.09 Å)", "Pt": "6 Ge (2 at 2.55 and 4 at 2.57 Å) and 3 Rb (1 at 3.57 and 2 at 3.73 Å)", "Ge": "3 Pt (1 at 2.55 and 2 at 2.57 Å), 3 Ge (1 at 2.87 and 2 at 2.89 Å) and 4 Rb (2 at 3.53 and 2 at 3.87 Å) [1 more Rb at 3.99 Å]"}, "lowest_mixture_of_other_formulas": [{"formula": "RbGe", "space_group": "P-43n", "share_of_atoms": 0.375, "formation_energy_eV_per_atom": -0.277, "structure_is_from": "the Materials Project"}, {"formula": "Pt2Ge3", "space_group": "Pnma", "share_of_atoms": 0.312, "formation_energy_eV_per_atom": -0.408, "structure_is_from": "the Materials Project"}, {"formula": "RbPt2Ge2", "space_group": "C2/c", "share_of_atoms": 0.312, "formation_energy_eV_per_atom": -0.509, "structure_is_by_analogy": true}], "energy_above_that_mixture_meV_per_atom": 16}, "structure": {"cell": {"a": 4.091, "b": 13.368, "c": 7.28}, "sites": [["Rb", "4c", 0, 0.0417, 0.25], ["Pt", "4c", 0, 0.7749, 0.25], ["Ge", "8f", 0, 0.3204, 0.0529]], "relaxed_in": "r²SCAN", "before_relaxation": {"source": "a calculated one from the Alexandria database", "space_group": "Cmcm", "cell": {"a": 4.15, "b": 13.394, "c": 7.382}, "sites": [["Rb", "4c", 0, 0.0438, 0.25], ["Pt", "4c", 0, 0.776, 0.25], ["Ge", "8f", 0, 0.3204, 0.0543]]}}, "notes_on_the_results": {"notes": ["The relaxed crystal is itself among the listed phases, one from Alexandria.", "No lower state came from starting with parallel or opposed spins."]}, "run_times": {"relaxation_and_ground_state": ["The learned potential PET-MAD, first guess at the structure, which DFT may not use (8 atoms): 9 s on 4 vCPUs (AMD EPYC).", "Our DFT code, r²SCAN single point, 7 runs (8 atoms): from 7 s (192 k-points, light settings) to 27 s (162 k-points, spin-polarised, light settings) on 4 vCPUs (Intel Xeon), summing to 1.9 min.", "Our DFT code, r²SCAN single point, 4 runs (16 atoms, 96 k-points, spin-polarised, light settings): 12 to 37 s each on 16 vCPUs (Intel Xeon), summing to 93 s.", "Our DFT code, r²SCAN relaxation, 2 runs (8 atoms): 9 s (480 k-points, 5 steps) and 16 s (192 k-points, 8 steps) on 16 vCPUs.", "Our DFT code, r²SCAN single point with band energies (8 atoms, 240 k-points, bands at 208 k-points): 9 s on 16 vCPUs (Intel Xeon).", "Our DFT code, r²SCAN single point with density of states (8 atoms, 96 k-points, 768-point k-mesh for the density of states): 25 s on 4 vCPUs (Intel Xeon).", "Our DFT code, r²SCAN+SOC single point with density of states (8 atoms, 96 k-points, 768-point k-mesh for the density of states): 53 s on 16 vCPUs (Intel Xeon).", "Together these used 58 vCPU-minutes."]}}